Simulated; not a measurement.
{"formula": "CoTe2", "space_group": "P6_3mc", "property": "electric field gradients and quadrupole couplings", "method": {"name": "r²SCAN+rVV10", "program": "dft", "known_error": "In our tests on 74 crystals, 83 quadrupole couplings of various elements lay typically 10% from the measured ones, and within 25% four times in five, though small ones can be far off."}, "notes": ["The gradients are for atoms at rest. Vzz is the tensor's principal value of largest size. A coupling is the size of eQVzz/h, for the isotope's tabulated quadrupole moment Q (Stone, IAEA, INDC(NDS)-0833, 2021). A site's number counts its element's sites in the structure's order.", "Spin–orbit coupling is left out, which can move the gradients at and beside Te. In our tests it moved some heavy elements' by next to nothing, and Bi's in Bi₂Se₃ by over half."], "caution": "Some of these results are doubtful; see the notes after them.", "values": {"sites": {"Co": {"Vzz_1e21_V_per_m2": 1.4, "asymmetry": 0.04, "Vzz_axis": "along c", "isotope": "59Co", "quadrupole_coupling_size_MHz": 14.2, "highest_NQR_line_MHz": 3.05}, "Te1": {"Vzz_1e21_V_per_m2": -2.75, "asymmetry": 0.01}, "Te2": {"Vzz_1e21_V_per_m2": -6.41, "asymmetry": 0.01}}}, "structure": {"cell": {"a": 3.708, "c": 11.582}, "sites": [["Co", "2b", "1/3", "2/3", 0], ["Te", "2a", 0, 0, 0.1169], ["Te", "2b", "1/3", "2/3", 0.3836]], "relaxed_in": "r²SCAN+rVV10", "starting_structure": "a calculated one from the Open Quantum Materials Database"}, "ground_state": {"method": "r²SCAN+rVV10", "program": "dft", "energy_above_hull_meV_per_atom": 35, "magnetic_order": "none"}, "notes_on_the_results": {"notes": ["Among the atoms of Co, Vzz lies along 2 different directions.", "By Löwdin's projections, Co's d orbitals hold 8.00 electrons, and dxy + dx²−y² − (dxz + dyz)/2 − dz² is +0.04, with z along the axis of Vzz. These counts move charge from anions to cations, so they compare only between sites with like neighbours, and to about 0.03 electron. A positive imbalance makes Vzz more positive, but uneven p orbitals, which aren't counted, often outweigh it.", "At Te1 and Te2, a coarser mesh of k-points may change the gradient by up to a quarter, or by 0.04 × 10²¹ V/m² where it is small.", "The remaining notes are on the crystal's structure and ground state.", "The crystal's relaxation began in space group Cmc2_1 with 6 atoms in the primitive cell, and ended within 0.03 Å of the higher symmetry of space group P6_3mc.", "The crystal lies 35 meV per atom above another structure of this formula, a measured one (COD 1011357) in space group Pnnm."]}, "run_times": {"this_property": ["r²SCAN+rVV10 single point with electric field gradients, 2 runs (6 atoms): 21 s (1,620 k-points) and 25 s (2,700 k-points) on 16 vCPUs (Intel Xeon).", "r²SCAN+rVV10 single point (6 atoms, 648 k-points): 61 s on 4 vCPUs (Intel Xeon).", "Together these used 16 vCPU-minutes."]}}